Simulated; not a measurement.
{"formula": "Sr2As2O7", "space_group": "C2/m", "property": "electric field gradients and quadrupole couplings", "method": {"name": "r²SCAN", "program": "dft", "known_error": "In our tests on 74 crystals, 83 quadrupole couplings of various elements lay typically 10% from the measured ones, and within 25% four times in five, though small ones can be far off."}, "notes": ["The gradients are for atoms at rest. Vzz is the tensor's principal value of largest size. A coupling is the size of eQVzz/h, for the isotope's tabulated quadrupole moment Q (Stone, IAEA, INDC(NDS)-0833, 2021). A site's number counts its element's sites in the structure's order.", "The remaining notes are on the crystal's structure and ground state.", "The gap in r²SCAN is typically 20 to 30% too narrow, by our tests."], "structure": {"cell": {"a": 7.384, "b": 9.842, "c": 5, "beta": 100.58}, "sites": [["Sr", "4g", 0, 0.3047, 0], ["As", "4i", 0.2199, 0, 0.4143], ["O", "2c", 0, 0, 0.5], ["O", "4i", 0.367, 0, 0.7099], ["O", "8j", 0.2317, 0.1417, 0.2342]], "relaxed_in": "r²SCAN", "starting_structure": "a calculated one, made by putting other elements into a structure from the Materials Project or the Crystallography Open Database and relaxing it with the learned potential PET-OMat"}, "values": {"sites": {"Sr": {"Vzz_1e21_V_per_m2": 5.26, "asymmetry": 0.34, "isotope": "87Sr", "quadrupole_coupling_size_MHz": 38.8, "highest_NQR_line_MHz": 6.4}, "As": {"Vzz_1e21_V_per_m2": 16.2, "asymmetry": 0.06, "Vzz_axis": "towards a neighbouring O", "isotope": "75As", "quadrupole_coupling_size_MHz": 122, "highest_NQR_line_MHz": 60.9}, "O1": {"Vzz_1e21_V_per_m2": 18.2, "asymmetry": 0.04, "isotope": "17O", "quadrupole_coupling_size_MHz": 11.2, "highest_NQR_line_MHz": 3.37}, "O2": {"Vzz_1e21_V_per_m2": 13.5, "asymmetry": 0.05, "isotope": "17O", "quadrupole_coupling_size_MHz": 8.38, "highest_NQR_line_MHz": 2.51}, "O3": {"Vzz_1e21_V_per_m2": 13.5, "asymmetry": 0.11, "isotope": "17O", "quadrupole_coupling_size_MHz": 8.34, "highest_NQR_line_MHz": 2.5}}}, "ground_state": {"method": "r²SCAN", "program": "dft", "energy_above_hull_meV_per_atom": 38, "magnetic_order": "none"}, "notes_on_the_results": {"notes": ["By Löwdin's projections, As's p orbital along the axis of Vzz holds 0.65 electrons, and the two across it 0.66 each on average. These counts move charge from anions to cations, so they compare only between sites with like neighbours, and to about 0.03 electron. In our tests an imbalance of under 0.2 electron followed the gradient poorly."]}, "run_times": {"this_property": ["r²SCAN single point with electric field gradients (11 atoms, 252 k-points): 17 s on 4 vCPUs (AMD EPYC).", "r²SCAN single point (11 atoms, 252 k-points): 20 s on 4 vCPUs (AMD EPYC).", "Together these used 2.5 vCPU-minutes."]}}